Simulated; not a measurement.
{"formula": "Ba3CeFe2O8", "space_group": "P-3m1", "property": "electric field gradients and quadrupole couplings", "method": {"name": "r²SCAN+U (U = 1 eV on Ce and 2.5 eV on Fe)", "program": "dft", "known_error": "In our tests on 74 crystals, none a known magnet or with a U, 83 quadrupole couplings lay typically 10% from the measured ones, but small ones can be far off, and in four salts with nearly degenerate d orbitals Fe's Mössbauer splittings were mostly 1.6 to 3 times too large."}, "notes": ["The gradients are for atoms at rest. Vzz is the tensor's principal value of largest size. A coupling is the size of eQVzz/h, for the isotope's tabulated quadrupole moment Q (Stone, IAEA, INDC(NDS)-0833, 2021). A site's number counts its element's sites in the structure's order.", "Spin–orbit coupling is left out, which can move the gradients at and beside Ce. In our tests it moved some heavy elements' by next to nothing, and Bi's in Bi₂Se₃ by over half.", "The gradients are those of the magnetic state, whose order, uneven filling of the orbitals or slight distortion can give a site a gradient or an asymmetry that the structure's symmetry forbids. Where it makes a site's atoms differ, the largest is given. An NQR line leaves out the hyperfine field of that order, which would split it.", "The remaining notes are on the crystal's structure and ground state.", "In our tests on oxides, the gap in r²SCAN with a U missed measured ones by 0.5 eV on average, and was about as often too wide as too narrow.", "r²SCAN+U can choose the wrong magnetic order, or give one to a crystal that really has none."], "structure": {"cell": {"a": 6.012, "c": 7.585}, "sites": [["Ba", "1a", 0, 0, 0], ["Ba", "2d", "1/3", "2/3", 0.34], ["Ce", "1b", 0, 0, 0.5], ["Fe", "2d", "1/3", "2/3", 0.7904], ["O", "2d", "1/3", "2/3", 0.0266], ["O", "6i", 0.1687, 0.8313, 0.6814]], "relaxed_in": "r²SCAN+U (U = 1 eV on Ce and 2.5 eV on Fe)", "starting_structure": "a calculated one from the Alexandria database"}, "values": {"sites": {"Ba1": {"Vzz_1e21_V_per_m2": -10.4, "asymmetry": 0.0, "isotope": "137Ba", "quadrupole_coupling_size_MHz": 59.4, "highest_NQR_line_MHz": 29.7}, "Ba2": {"Vzz_1e21_V_per_m2": -11.4, "asymmetry": 0.0, "isotope": "137Ba", "quadrupole_coupling_size_MHz": 65.3, "highest_NQR_line_MHz": 32.6}, "Ce": {"Vzz_1e21_V_per_m2": null}, "Fe": {"Vzz_1e21_V_per_m2": -9.06, "asymmetry": 0.0}, "O1": {"Vzz_1e21_V_per_m2": 0.115, "asymmetry": 0.15, "Vzz_axis": "towards a neighbouring Fe", "isotope": "17O", "quadrupole_coupling_size_MHz": 0.071, "highest_NQR_line_MHz": 0.021}, "O2": {"Vzz_1e21_V_per_m2": 1.48, "asymmetry": 0.3, "Vzz_axis": "towards a neighbouring Fe", "isotope": "17O", "quadrupole_coupling_size_MHz": 0.914, "highest_NQR_line_MHz": 0.269}}}, "ground_state": {"method": "r²SCAN+U", "program": "dft", "energy_above_hull_meV_per_atom": 67, "magnetic_order": "antiferromagnetic"}, "notes_on_the_results": {"notes": ["In 10²¹ V/m², Vzz comes out as −13.6 (asymmetry 0.01) at Ce. That isn't given as a value, since the f shell may be partly filled, and this calculation can't be relied on for which of its orbitals are filled.", "By Löwdin's projections, O1's p orbital along the axis of Vzz holds 1.65 electrons, and the two across it 1.70 each on average; O2's p orbital along the axis of Vzz holds 1.63 electrons, and the two across it 1.69 each on average. These counts move charge from anions to cations, so they compare only between sites with like neighbours, and to about 0.03 electron. In our tests an imbalance of under 0.2 electron followed the gradient poorly."]}, "run_times": {"this_property": ["r²SCAN+U single point with electric field gradients (28 atoms, 72 k-points, spin-polarised): 24 s on 16 vCPUs (AMD EPYC).", "r²SCAN+U single point (28 atoms, 72 k-points, spin-polarised): 30 s on 16 vCPUs (AMD EPYC).", "Together these used 14 vCPU-minutes."]}}